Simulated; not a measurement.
{"formula": "AgGa2Al3", "space_group": "C2/m", "property": "optical response and colour of a metal", "method": {"name": "r²SCAN", "program": "dft", "known_error": "In our tests on 21 metals, its reflectance near 633 nm missed the measured one by 4 percentage points in the median, but by 19 to 28 in copper, TiN and AuAl₂, and in an earlier test by 38 in VN."}, "notes": ["The spectrum is that of independent particles, without local fields or spin–orbit coupling. The free electrons' damping isn't calculated, but taken as 0.1 eV. The transitions between bands are smeared by 0.1 eV, and their lifetimes, which would smooth peaks and dips, are left out.", "A reflectance is a flat surface's at normal incidence, and the colour is that of its mirror reflection in daylight. They and ε are means over polarisations. The film is free-standing and has that mean ε, and the sunlight is AM1.5G. The sphere is far smaller than the wavelength, and a value for a range is a mean over photon energy.", "The lowest plasmon is taken as the first energy at which ε₁ rises through zero with an ε₂ under 2, or under 5 if that zero is sharp. The strongest peak of energy loss can lie far higher. Over 8 eV ε₁ often grazes zero, so the plasmon can be many eV wide, and another zero could have counted. Its energy hasn't been tested against measurement."], "values": {"unscreened_plasma_energy_of_free_electrons_eV": 8.63, "least_unscreened_plasma_energy_over_polarisations_eV": 8.03, "polarisation_of_plasmon_and_onset": "in the direction in which the crystal conducts best", "lowest_plasmon_eV": 14.51, "interband_onset_eV": null, "reflectance_percent": {"450 nm": 84, "550 nm": 83, "633 nm": 83, "650 nm": 83}, "permittivity_at_633_nm": {"ε1": -40, "ε2": 32}, "interband_ε2": {"0.5 eV": 184, "0.75 eV": 105, "1 eV": 71, "1.25 eV": 49, "1.5 eV": 40, "2 eV": 30, "3 eV": 11, "5 eV": 1.9}, "plasmonic_quality_−ε1/ε2_at_633_nm": 1.2, "colour_CIELAB": {"L*": 93, "a*": 0, "b*": -1, "C*": 1}, "sunlight_absorbed_by_an_opaque_piece_percent": 14, "daylight_through_a_10_nm_film_percent": 9, "width_of_hyperbolic_range_eV": 0.0, "absorption_of_a_small_sphere_in_water_um2_per_um3": {"400 to 700 nm": 4.5, "700 to 1350 nm": 1.3}, "mean_interband_ε2_from_800_to_2500_nm": 81}, "structure": {"cell": {"a": 5.109, "b": 8.829, "c": 8.951, "beta": 100.93}, "sites": [["Ag", "4g", 0, 0.3337, 0], ["Ga", "2a", 0, 0, 0], ["Ga", "2d", 0, 0.5, 0.5], ["Ga", "4h", 0, 0.167, 0.5], ["Al", "4i", 0.2508, 0, 0.7471], ["Al", "8j", 0.2488, 0.3323, 0.7479]], "relaxed_in": "r²SCAN", "starting_structure": "a calculated one from the Alexandria database"}, "ground_state": {"method": "r²SCAN", "program": "dft", "energy_above_hull_meV_per_atom": 77, "magnetic_order": "none"}, "notes_on_the_results": {"notes": ["The free electrons' plasma energy is 8.63 eV (9.0 at 4° from a, 8.8 along b and 8.0 nearly perpendicular to the ab plane). The plasmon is given for light polarised in the direction in which the crystal conducts best. With the transitions between bands, the lowest plasmon lies at 14.51 eV, where that polarisation's ε₁ rises through zero and ε₂, with the free electrons' part, is 0.35.", "For light polarised in the direction in which the crystal conducts best, the ε₂ of the transitions between bands is already over 1 at 0.3 eV, the lowest energy that is looked at, so no onset is given. A clear window, in which it stays under 1 just above the plasmon, is looked for only where the plasmon lies under 5 eV.", "At 633 nm, depending on the polarisation, the reflectance runs from 81 to 84%, a contrast of 3 points.", "The absorption of a small sphere of it in water has no strong, clear peak between 0.5 and 5 eV, but rises to 44 μm² per μm³ by 5 eV. The sphere's plasmon needs ε₁ near −3.5 and a small ε₂."]}, "run_times": {"this_property": ["r²SCAN single point with independent-particle optics (12 atoms, 300 k-points, 117 bands, k·p interpolation between the k-points): 64 s on 16 vCPUs (AMD EPYC)."]}}